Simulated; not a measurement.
{"material": "amorphous SiO₂/largely crystalline HfO₂ with an oxide layer of 50% Hg and 50% Mo", "family": "dipole layers between amorphous silica and largely crystalline hafnia", "design": {"dopant": "Mo", "codopant": "Hg", "share": 50}, "added_cations_1e14_per_cm2": {"Hg": 3.63, "Mo": 3.63}, "method": "Learned potentials made this structure. NEP89 quenched the two films, and PET-MAD relaxed them, and then, with every mass set to 25 u, melted the middle of the stack at 5000 K, held it at 3200 K for 4.5 ps, cooled it to 1400 K in 9 ps and then to 100 K, and relaxed it. r²SCAN at 500 eV (PAW, Γ point, dipole correction) then relaxed it for up to 12 steps, towards 0.12 eV/Å. Atoms tagged 0 stayed where the potentials put them, and those tagged 2 moved as one body. The undoped stacks' and crystalline oxides' values were calculated beforehand in the DFT code, with the same PAW files. A threshold shift is the vacuum step of a blank, which is the same stack with a layer of HfO₂, less this stack's.", "check_against_measurements": "This method missed its check: for six elements, differences between mean shifts were 0.32 V off, where 0.25 was allowed and predicting no change gives 0.44. That supports a large change's direction, and not its size. The other quantities are unchecked. No measured shift was compared for Hg. No measured shift was compared for Mo.", "limits": "There is no silicon channel, gate metal or fixed charge, and the layer was put at the interface by hand. The potentials have no explicit long-range electrostatics. PET-MAD's energies favour large dipoles more than r²SCAN's do, so it probably exaggerates differences between layers. The slab's free faces can set its gap. The melt's height is fixed by an assumed volume for each oxide, which the added thickness mostly repeats.", "note": "This is one small glass. Its step scatters from glass to glass by 0.6 to 1.2 V, depending on the layer, so only the mean of many is a prediction. A state's shares are as the DFT code divides it among the atoms, and another division would give other shares.", "zero_of_the_shifts": "The blank only adds HfO₂ to HfO₂, which should shift nothing, yet its vacuum step lies 0.26 ± 0.05 V from that of the stack with no layer, for an unknown cause. So the zero of these shifts is unsure by about that much, and those from the blank were mostly more negative than the measured ones.", "threshold_shift_of_all_cells_V": {"mean": -0.669, "standard_error": 0.073, "cells": 98, "mean_from_the_stack_with_no_layer": -0.416}, "r2SCAN": {"vacuum_step_hafnia_less_silica_eV": -1.004, "slab_gap_eV": 2.549, "highest_filled_state_shares": {"O": 0.95, "Si": 0.0, "Hf": 0.05, "Mo": 0.0, "Hg": 0.0}, "lowest_empty_state_shares": {"O": 0.4, "Si": 0.0, "Hf": 0.02, "Mo": 0.32, "Hg": 0.26}, "threshold_shift_V": -0.94, "largest_force_left_eV_per_angstrom": 0.385, "dopants": {"Hg": {"effective_coordination_number": 2.43, "oxygen_bond_angstrom": 2.064, "share_of_its_oxygens_on_Si": 0.2, "share_of_its_oxygens_on_Hf": 0.3}, "Mo": {"effective_coordination_number": 3.91, "oxygen_bond_angstrom": 1.782, "share_of_its_oxygens_on_Si": 0.0, "share_of_its_oxygens_on_Hf": 0.47}}, "Si_O_Si_bridges": 47, "oxygens_on_one_Si": 2, "O_O_bonds": 0}, "structure_from_the_learned_potentials": {"cell_angstrom": [10.5, 10.5, 30.0], "elements": "O O O O O Si Si O Si Si Si Si O O O O O O Si O O O Si O Si Si O Si Si O O O O O O Si O O O O Si O O O O Si Si Si O O O Si Si Si O O O O O O O Si O O O Si O O Si Si O O Hf Hf O Hf Hf O Hf O O O O O Hf O O O O Hf O O Hf Hf Hf Hf Hf O Hf O O Hf Hf O O O O O O O O Hf O O Hf O Hf O O O O O Hf O O Hf O O O O O Hf O O O O Hf O Hf O O O Hf O O Mo O Hg Hg O O Hg Mo O O Mo O O O O Hg O O O O Mo O O", "tags": "111000101010110100111100010011000101110011101011010100111101110001110000212121122211121111122121111122212111222222222221211111122122211121121222111111111111111111111111", "positions_angstrom": [[7.316, 0.652, 9.829], [1.203, 7.868, 9.711], [0.154, 6.165, 13.076], [3.056, 2.138, 5.306], [9.836, 2.84, 7.598], [6.588, 8.017, 8.555], [9.335, 5.795, 12.152], [6.633, 6.939, 7.351], [2.748, 8.227, 9.348], [5.746, 5.693, 6.863], [5.707, 3.622, 11.284], [9.728, 3.36, 6.044], [9.371, 9.695, 10.495], [2.038, 0.567, 17.254], [7.892, 8.933, 8.4], [2.462, 0.327, 11.216], [4.562, 0.267, 6.473], [6.863, 2.815, 7.538], [6.553, 6.647, 11.49], [1.848, 2.808, 11.544], [6.741, 2.502, 11.866], [6.582, 7.421, 10.067], [1.737, 2.535, 6.139], [1.404, 1.349, 7.215], [3.181, 6.99, 6.718], [0.672, 6.339, 9.965], [0.522, 5.616, 8.548], [4.098, 9.515, 7.34], [9.382, 10.235, 12.035], [3.785, 9.421, 13.016], [2.936, 9.624, 8.491], [5.341, 8.984, 8.229], [10.031, 4.957, 6.169], [10.471, 0.962, 12.089], [1.696, 6.51, 6.317], [1.218, 1.389, 11.125], [3.613, 8.185, 10.71], [2.759, 6.993, 12.979], [3.284, 7.019, 8.353], [5.412, 4.876, 8.224], [3.739, 0.356, 12.245], [0.613, 1.602, 9.67], [6.346, 5.076, 11.158], [1.871, 3.975, 6.908], [4.36, 3.793, 12.131], [6.883, 3.196, 5.944], [1.705, 5.796, 12.675], [2.968, 3.163, 12.656], [3.531, 8.483, 6.217], [2.254, 4.425, 13.415], [0.426, 2.668, 5.183], [3.868, 7.946, 12.293], [5.512, 3.273, 8.338], [0.095, 1.511, 8.171], [9.704, 6.246, 10.632], [7.943, 6.685, 12.381], [1.692, 5.631, 11.035], [3.834, 9.585, 19.184], [6.562, 4.777, 5.814], [5.201, 0.451, 11.513], [7.837, 0.246, 12.323], [8.508, 10.182, 9.196], [9.449, 0.382, 8.073], [4.343, 6.039, 6.138], [8.344, 2.953, 5.336], [6.741, 0.942, 11.335], [5.361, 2.91, 9.875], [5.365, 7.287, 12.405], [0.892, 5.282, 7.009], [4.426, 1.811, 6.096], [4.299, 2.592, 7.52], [5.72, 2.302, 5.248], [7.413, 1.858, 24.386], [0.474, 3.05, 20.654], [2.16, 0.714, 24.806], [0.482, 8.288, 20.658], [3.913, 1.864, 24.386], [7.318, 6.77, 19.176], [7.42, 8.154, 20.681], [2.158, 5.968, 24.814], [0.41, 3.117, 22.807], [9.16, 8.407, 24.755], [3.202, 2.592, 15.997], [9.158, 9.514, 21.154], [3.954, 2.863, 20.693], [5.665, 0.714, 24.809], [9.055, 4.234, 21.166], [4.008, 4.256, 19.178], [9.071, 0.962, 17.391], [7.392, 2.867, 20.68], [5.673, 1.688, 20.951], [0.408, 5.643, 22.999], [3.908, 7.118, 24.384], [2.235, 0.412, 19.392], [9.161, 9.775, 23.277], [2.271, 5.524, 19.397], [5.63, 5.621, 19.539], [2.087, 6.997, 20.887], [9.067, 0.247, 19.342], [7.271, 1.585, 19.035], [9.158, 5.966, 24.817], [0.41, 1.86, 24.387], [5.662, 9.779, 23.281], [5.506, 5.744, 17.232], [5.66, 5.97, 24.813], [2.183, 9.545, 21.13], [7.896, 1.471, 14.968], [0.41, 9.863, 19.29], [7.413, 0.392, 22.989], [5.66, 3.156, 24.761], [9.161, 3.152, 24.769], [2.16, 9.781, 23.277], [2.157, 8.409, 24.75], [0.41, 8.369, 22.797], [7.411, 7.115, 24.386], [0.41, 0.396, 22.991], [9.16, 4.525, 23.294], [7.42, 3.115, 22.808], [5.657, 8.41, 24.756], [3.909, 6.774, 19.135], [3.911, 8.37, 22.798], [2.266, 4.288, 21.095], [8.925, 5.464, 19.413], [0.986, 7.255, 18.65], [7.01, 3.252, 16.816], [5.625, 0.283, 19.416], [9.391, 5.821, 17.398], [7.415, 8.364, 22.799], [3.909, 5.642, 23.001], [7.433, 9.591, 19.276], [3.914, 0.396, 22.993], [5.66, 4.53, 23.291], [2.162, 3.155, 24.761], [0.994, 2.162, 18.753], [5.654, 4.254, 21.162], [6.068, 0.54, 17.05], [0.409, 7.117, 24.383], [5.626, 7.018, 21.004], [3.868, 8.16, 20.666], [9.159, 0.709, 24.807], [9.307, 1.794, 20.59], [7.412, 5.642, 23.0], [2.158, 4.528, 23.29], [3.912, 3.118, 22.804], [2.156, 1.762, 20.93], [10.429, 7.278, 17.12], [3.445, 1.666, 13.213], [3.022, 9.602, 16.323], [8.417, 8.468, 14.398], [6.953, 7.511, 15.372], [0.339, 4.704, 19.491], [4.82, 3.492, 16.935], [1.665, 2.704, 16.988], [1.905, 4.409, 17.511], [5.634, 9.519, 21.09], [5.569, 7.402, 16.507], [9.801, 9.196, 13.177], [4.053, 7.954, 15.673], [0.867, 7.242, 15.692], [9.063, 4.225, 12.316], [8.611, 2.911, 13.738], [9.398, 8.663, 17.049], [0.396, 2.723, 15.866], [7.296, 4.263, 19.238], [5.769, 8.527, 17.735], [7.485, 1.548, 16.748], [9.323, 7.052, 20.617], [3.999, 1.582, 19.066]]}, "structure_after_r2SCAN": {"cell_angstrom": [10.5, 10.5, 30.0], "elements": "O O O O O Si Si O Si Si Si Si O O O O O O Si O O O Si O Si Si O Si Si O O O O O O Si O O O O Si O O O O Si Si Si O O O Si Si Si O O O O O O O Si O O O Si O O Si Si O O Hf Hf O Hf Hf O Hf O O O O O Hf O O O O Hf O O Hf Hf Hf Hf Hf O Hf O O Hf Hf O O O O O O O O Hf O O Hf O Hf O O O O O Hf O O Hf O O O O O Hf O O O O Hf O Hf O O O Hf O O Mo O Hg Hg O O Hg Mo O O Mo O O O O Hg O O O O Mo O O", "tags": "111000101010110100111100010011000101110011101011010100111101110001110000212121122211121111122121111122212111222222222221211111122122211121121222111111111111111111111111", "positions_angstrom": [[7.32, 0.65, 9.85], [1.194, 7.887, 9.682], [0.142, 6.23, 13.059], [3.056, 2.138, 5.306], [9.836, 2.84, 7.598], [6.588, 8.017, 8.555], [9.335, 5.861, 12.128], [6.633, 6.939, 7.351], [2.743, 8.229, 9.341], [5.746, 5.693, 6.863], [5.723, 3.642, 11.282], [9.728, 3.36, 6.044], [9.388, 9.725, 10.487], [2.32, 1.316, 17.597], [7.892, 8.933, 8.4], [2.529, 0.394, 11.182], [4.562, 0.267, 6.473], [6.863, 2.815, 7.538], [6.543, 6.671, 11.492], [1.885, 2.86, 11.513], [6.79, 2.551, 11.852], [6.576, 7.436, 10.066], [1.737, 2.535, 6.139], [1.404, 1.349, 7.215], [3.181, 6.99, 6.718], [0.667, 6.362, 9.957], [0.522, 5.616, 8.548], [4.098, 9.515, 7.34], [9.442, 10.268, 12.025], [3.791, 9.454, 13.0], [2.936, 9.624, 8.491], [5.341, 8.984, 8.229], [10.031, 4.957, 6.169], [10.536, 0.987, 12.075], [1.696, 6.51, 6.317], [1.264, 1.435, 11.108], [3.602, 8.202, 10.7], [2.765, 7.03, 12.98], [3.284, 7.019, 8.353], [5.412, 4.876, 8.224], [3.763, 0.405, 12.267], [0.632, 1.626, 9.659], [6.352, 5.101, 11.158], [1.871, 3.975, 6.908], [4.383, 3.811, 12.141], [6.883, 3.196, 5.944], [1.695, 5.845, 12.688], [2.975, 3.208, 12.655], [3.531, 8.483, 6.217], [2.249, 4.466, 13.4], [0.426, 2.668, 5.183], [3.863, 7.982, 12.282], [5.512, 3.273, 8.338], [0.095, 1.511, 8.171], [9.691, 6.304, 10.606], [7.936, 6.733, 12.372], [1.679, 5.675, 11.042], [4.164, 10.4, 19.411], [6.562, 4.777, 5.814], [5.25, 0.505, 11.583], [7.908, 0.305, 12.353], [8.509, 10.184, 9.199], [9.449, 0.382, 8.073], [4.343, 6.039, 6.138], [8.344, 2.953, 5.336], [6.791, 0.978, 11.369], [5.359, 2.926, 9.878], [5.354, 7.316, 12.392], [0.892, 5.282, 7.009], [4.426, 1.811, 6.096], [4.299, 2.592, 7.52], [5.72, 2.302, 5.248], [7.707, 2.75, 24.646], [0.765, 3.929, 20.916], [2.454, 1.607, 25.066], [0.746, 9.176, 20.982], [4.206, 2.757, 24.646], [7.609, 7.601, 19.456], [7.709, 9.01, 20.93], [2.451, 6.86, 25.074], [0.703, 4.01, 23.067], [9.454, 9.3, 25.015], [3.509, 3.275, 16.272], [9.42, 10.402, 21.422], [4.227, 3.749, 20.97], [5.958, 1.606, 25.069], [9.341, 5.131, 21.407], [4.332, 5.079, 19.396], [9.267, 1.54, 17.607], [7.702, 3.734, 20.943], [5.964, 2.59, 21.213], [0.701, 6.535, 23.259], [4.201, 8.01, 24.644], [2.509, 1.254, 19.72], [9.454, 10.668, 23.537], [2.586, 6.351, 19.518], [5.942, 6.457, 19.81], [2.315, 7.903, 20.938], [9.354, 1.112, 19.633], [7.605, 2.406, 19.326], [9.451, 6.858, 25.076], [0.703, 2.753, 24.647], [5.955, 10.671, 23.541], [5.821, 6.396, 17.517], [5.953, 6.862, 25.073], [2.498, 10.429, 21.397], [7.91, 1.842, 15.206], [0.685, 10.615, 19.533], [7.706, 1.285, 23.248], [5.953, 4.048, 25.021], [9.454, 4.045, 25.029], [2.453, 10.674, 23.537], [2.45, 9.301, 25.01], [0.703, 9.261, 23.057], [7.704, 8.007, 24.646], [0.703, 1.288, 23.251], [9.453, 5.417, 23.554], [7.713, 4.008, 23.068], [5.95, 9.303, 25.016], [4.264, 7.616, 19.371], [4.204, 9.262, 23.057], [2.582, 5.191, 21.326], [9.221, 6.299, 19.603], [1.532, 7.844, 18.342], [7.368, 3.876, 16.957], [5.914, 1.176, 19.699], [9.606, 6.403, 17.598], [7.708, 9.257, 23.059], [4.203, 6.534, 23.26], [7.718, 10.408, 19.513], [4.207, 1.288, 23.253], [5.954, 5.422, 23.551], [2.455, 4.048, 25.021], [1.194, 2.899, 19.053], [5.947, 5.143, 21.427], [6.192, 1.315, 17.49], [0.702, 8.009, 24.643], [5.921, 7.896, 21.264], [4.174, 9.007, 20.9], [9.452, 1.602, 25.067], [9.6, 2.666, 20.888], [7.706, 6.534, 23.26], [2.451, 5.421, 23.55], [4.205, 4.01, 23.064], [2.425, 2.647, 21.227], [10.953, 7.444, 16.905], [3.426, 1.709, 13.238], [3.234, 10.251, 16.79], [8.472, 8.578, 14.387], [6.79, 7.806, 15.177], [0.651, 5.567, 19.745], [5.101, 4.274, 17.199], [1.95, 3.356, 17.246], [2.176, 5.05, 17.795], [5.93, 10.396, 21.352], [5.733, 7.972, 16.616], [9.885, 9.188, 13.106], [4.086, 8.541, 16.106], [1.272, 6.682, 15.621], [9.081, 4.287, 12.298], [8.613, 3.082, 13.794], [10.219, 8.881, 16.256], [0.69, 3.35, 16.126], [7.594, 5.08, 19.462], [6.365, 9.171, 17.593], [7.682, 2.156, 16.997], [9.675, 7.945, 20.74], [4.233, 2.418, 19.384]]}, "run_times": ["melt and quench of 2 cells with the learned potential PET-MAD, 64 runs (168 atoms): 3,523 to 6,731 s each on 4 vCPUs (AMD EPYC, Intel Xeon).", "r²SCAN relaxation, 121 runs (168 atoms): 166 to 1,417 s each on 16 vCPUs (AMD EPYC, Intel Xeon).", "HSE06 single point, 3 runs (168 atoms): 482 to 1,076 s each on 16 vCPUs (AMD EPYC, Intel Xeon)."]}